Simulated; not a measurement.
{"formula": "Cs4CaMg3F12", "space_group": "R-3m", "property": "quasiparticle band gap", "method": {"name": "G₀W₀ from r²SCAN, without phonons or spin–orbit coupling, but for the values that name the coupling", "program": "dft", "known_error": "In our tests on 11 crystals to which it gave over 7 eV, G₀W₀ from r²SCAN missed the measured band gap by 0.45 eV on average and by up to 0.9, and was too wide in all five oxides and too narrow in three of four fluorides."}, "notes": ["For the gap with spin–orbit coupling, each band edge is moved as the coupling moves it in r²SCAN.", "Excitons absorb light below this gap: in our calculations on halides by 0.1 eV in a network with a narrow gap, as in PbI₂, and by 0.5 to 2.3 eV where the gap is wide or the complexes are separate, as in NaCl, LiF and Cs₂TiBr₆.", "The DFT code gives the quasiparticle levels, and our own scripts extrapolate them in plane waves and k-points and interpolate them onto a denser mesh of k-points.", "Coordinates of k are in the reciprocal axes of the conventional cell."], "caution": "Some of these results are doubtful; see the notes after them.", "structure": {"cell": {"a": 6.236, "c": 29.892}, "sites": [["Cs", "6c", 0, 0, 0.1313], ["Cs", "6c", 0, 0, 0.2835], ["Ca", "3a", 0, 0, 0], ["Mg", "3b", 0, 0, 0.5], ["Mg", "6c", 0, 0, 0.409], ["F", "18h", 0.1383, 0.8617, 0.4565], ["F", "18h", 0.1573, 0.8427, 0.6246]], "relaxed_in": "r²SCAN", "starting_structure": "a measured one from the Crystallography Open Database"}, "values": {"band_gap_eV": 11.58, "gap_type": "direct, or nearly so", "valence_top_at": "Γ", "conduction_bottom_at": "Γ", "least_direct_gap_eV": 11.58, "numerical_error_eV": 0.15, "quasiparticle_weight_at_valence_top": 0.81, "quasiparticle_weight_at_conduction_bottom": 0.89, "gap_between_the_same_states_in_r²SCAN_eV": 7.98, "gap_between_the_same_states_with_bare_exchange_eV": 19.4, "band_gap_with_spin_orbit_eV": 11.59, "least_direct_gap_with_spin_orbit_eV": 11.59}, "ground_state": {"method": "r²SCAN", "program": "dft", "energy_above_hull_meV_per_atom": 0, "band_gap_eV": 7.98, "magnetic_order": "none"}, "notes_on_the_results": {"notes": ["Other k-points, in another valley or along a flat band, lie so near an edge in energy that whether the gap is direct is too close to tell. Taken at face value, the valence band is 0.01 eV lower at the zone-boundary point k = (0, 0, 1.5) than at Γ.", "On 16 k-points, with the screening and the empty bands cut off at 100 eV, G₀W₀'s gap is an unconverged 10.85 eV. Extrapolating the mesh, from 4 and 16 points, changes that by −0.01 eV. Extrapolating the basis, by runs with harder PAW files and cutoffs of up to 260 eV on a coarser mesh, and by a remainder that is fitted to higher cutoffs in small cells, changes it by +0.74 eV. The numerical error is about ±0.15 eV, mostly from the basis.", "Leaving out phonons usually makes so wide a gap wider than the real one, but G₀W₀ itself can fall short here, and the two errors then partly cancel: against measured gaps with the phonons' narrowing removed, G₀W₀ from r²SCAN was 0.3 eV too narrow in MgO and 0.9 in LiF.", "Spin–orbit coupling changes r²SCAN's gap by under 0.02 eV."]}, "run_times": {"this_property": ["G₀W₀@r²SCAN quasiparticle energies with their ground state, 2 runs (20 atoms, 4 k-points): 18 s (842 bands, 100 eV screening cutoff) and 80 s (900 bands, 105 eV screening cutoff) on 4 vCPUs (Intel Xeon).", "G₀W₀@r²SCAN quasiparticle energies with their ground state, 2 runs (20 atoms): 13 s (16 k-points, 842 bands, 100 eV screening cutoff) and 40 s (4 k-points, 1,695 bands, 165 eV screening cutoff) on 16 vCPUs (AMD EPYC).", "G₀W₀@r²SCAN quasiparticle energies with their ground state (20 atoms, 4 k-points, 3,274 bands, 260 eV screening cutoff): 95 s on 60 vCPUs (AMD EPYC).", "r²SCAN single point with band energies, 2 runs (20 atoms, 32 k-points, bands at 2 k-points): 6 to 11 s each on 4 vCPUs.", "r²SCAN+SOC single point with band energies (20 atoms, 32 k-points, with a search for the band edges over many further k-points): 9 s on 16 vCPUs (AMD EPYC).", "Together these used 2.0 vCPU-hours."]}}